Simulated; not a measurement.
{"property": "core-level binding energies and their shifts (XPS)", "surface": "bare Mo(110)", "species": "benzotriazole (benzotriazole), adsorbed whole. 6 of its C are each bonded to 1 Mo of the surface; 2 of its N are each bonded to 1 Mo of the surface; 1 of its N is bonded to 2 Mo of the surface.", "structure_from": "r²SCAN+rVV10 in our DFT code relaxed it, after a search with a learned potential. It's the lowest structure found in which the adsorbate stays whole, and its reactions, which may lead lower, weren't searched for. In that functional it lies at -4.09 eV from the clean slab and the free adsorbate.", "series": ["Core levels after adsorption of aromatic rings on bare Mo(110), changing the ring", "Core levels after adsorption of benzotriazole on the close-packed faces of bare metals, changing the metal", "Core levels after adsorption of benzotriazole on the metals, nitrides and oxides that meet in selective deposition, changing the surface"], "slab": "The slab was cut from the bulk crystal, with 4 atomic layers. The lowest 2 are held at the bulk's places. Here its cell has 64 Mo, 6 C, 3 N and 5 H in all, on 1.12 nm², which makes 0.89 of the added species per nm².", "definition": "A binding energy is the energy that takes one electron out of that atom's core shell, with the other electrons relaxed and the nuclei held, as in the main line of an X-ray photoelectron spectrum (XPS). It counts from the Fermi level. For a shift from a gas, the clean face's work function is added. A shift is this line less the other, so that a positive one is a higher binding energy. Its initial-state part is the change in the depth of the shell's Kohn–Sham level without a hole, and its final-state part is the rest, which is negative where the hole is better screened. Satellites, multiplets and vibrations are left out.", "method": "Plane-wave PAW DFT in VASP 6.6.1, in r²SCAN, RPBE and PBEsol, all on that one structure, with a cutoff of 450 eV, real-space projectors, Gaussian smearing of 0.15 eV, a Γ-centred 3×3 mesh, and the Coulomb kernel cut off across the vacuum. The PAW files are Mo_sv, C, N_GW and H. Each energy is the difference of two self-consistent total energies, with and without the hole (ΔSCF). The hole is spherical and has no spin, and the rest of the core is frozen. The runs have no spin. The electron goes to the Fermi level. Our own classical correction, for a charge and its mirror image with the calculated dipole, takes out the repulsion of the hole's periodic images. Charges are Bader's, from critic2, and count the hole's own. They're only a rough guide to a shift, since a hole makes its atom's basin swell, and the border between two atoms of one element moves easily. So a species' gain of Bader electrons overstates what the hole draws from the slab, most of all where its atom is bonded to the surface. A bond here is a distance within about 0.4 Å of the sum of two covalent radii.", "scale": "The calculation gives only differences, so each functional is made to match one measured line of each element, which no shift depends on: N 1s at 405.52 eV in NH3 gas (as given by Jana and Herbert, 2023); C 1s at 290.84 eV in CH4 gas (as given by Wang and Chong, 2025); Mo 3d5/2 at 227.9 eV from the Fermi level in molybdenum (as given by the X-Ray Data Booklet).", "known_errors": "Our lab check was on faces of metals, clean and with atoms or small molecules. r²SCAN missed 19 measured shifts of the substrate's own top atoms by 0.07 eV on average, or 20% of their mean size (RPBE by 0.06 eV and PBEsol by 0.06 eV), and by 0.1 at most, and had the right sign in 15 of the 15 of 0.2 eV or more. It missed 34 binding energies by 0.20 eV on average, or 0.05% (RPBE by 0.26 eV and PBEsol by 0.27 eV), and by 0.7 at most. In a change of those from one species or surface to another it missed by 0.29 eV, or 23% of the changes' mean size. That met our own marks. It had no case like this one, with such a species on this sort of substrate, so these values' errors may be larger. On the molecules by which we chose the PAW files, r²SCAN's shifts differed on average from those of all-electron PySCF, whose whole core relaxes, by 0.04 eV for N (1%; 8 molecules; 0.02 eV in the final-state part alone), 0.05 eV for C (1%; 10 molecules; 0.03 eV in the final-state part alone) and 0.17 eV for Mo (3%; 4 molecules; 0.04 eV in the final-state part alone). In tests on Al, Cu or Ru, a line moved by 0.02 eV on average and 0.07 at most with the holes twice as far apart, at the same coverage (6 holes, in PBEsol); by 0.01 eV on average and 0.02 at most with a finer k-mesh (6 holes, in PBEsol); by 0.04 eV on average and 0.14 at most with a cutoff of 600 eV and exact projectors (6 holes, in r²SCAN). At the top of a tall species the holes' distance moved one by 0.11 eV. No thicker slab of a metal was tested. No shift of a surface species from a free molecule was checked against measurements, and such a one also has the error of the face's vacuum level. The lines are for this coverage, and include the field of the species in the other cells. In three PBEsol tests outside metals, a quarter of the coverage moved a line by 0.14 to 0.37 eV, or 14 to 27% of the species' change to the vacuum level. A line also depends on its structure: bonds 0.02 Å shorter moved one molecule's Hf 4f by 0.22 eV.", "substrate": {"about": "Its own lines are of a hole in a supercell of 64 atoms of the bulk crystal, at the slab's calculated lattice. The scales' crystals have lattices of their own, so even a pure metal's line can differ a little from the one that sets its scale.", "binding_energy_eV": {"Mo 3d5/2": {"r²SCAN": 227.9, "RPBE": 227.9, "PBEsol": 227.9}}, "clean_face's_work_function_eV": {"r²SCAN": 4.63, "RPBE": 4.45, "PBEsol": 4.74}, "work_function_with_the_species_in_r²SCAN_eV": 3.73}, "lines": [{"line": "N 1s", "atom": "N1", "which_is": "N in benzotriazole, bonded to C and N, and to 2 Mo of the surface", "atoms_like_it_with_itself": 1, "bond_lengths_ang": {"C": [1.4], "N": [1.41], "surface Mo": [2.22, 2.3]}, "height_over_the_clean_face's_outermost_heavy_atom_ang": 1.7, "binding_energy_eV": {"r²SCAN": 399.4, "RPBE": 399.42, "PBEsol": 399.62}, "shifts": [{"from": "free benzotriazole's N bonded to N and C", "eV": {"r²SCAN": -1.15, "RPBE": -1.18, "PBEsol": -0.9}, "initial-state_part_in_r²SCAN_eV": 2.32, "final-state_part_in_r²SCAN_eV": -3.47}], "in_r²SCAN": {"bader_charge_without_and_with_the_hole_e": [-0.85, -0.91], "species'_gain_of_bader_electrons_with_the_hole": 0.85, "correction_for_the_hole's_images_already_included_eV": 0.0}}, {"line": "C 1s", "atom": "C2", "which_is": "C in benzotriazole, bonded to H and 2 C, and to Mo of the surface", "atoms_like_it_with_itself": 2, "bond_lengths_ang": {"H": [1.08], "C": [1.43, 1.46], "surface Mo": [2.25]}, "height_over_the_clean_face's_outermost_heavy_atom_ang": 2.3, "binding_energy_eV": {"r²SCAN": 284.15, "RPBE": 284.16, "PBEsol": 284.26}, "shifts": [{"from": "free benzotriazole's C bonded to H and 2 C (the one at 290.48 eV in r²SCAN, 1.38 and 1.41 Å from its heavy neighbours)", "eV": {"r²SCAN": -1.7, "RPBE": -1.77, "PBEsol": -1.57}, "initial-state_part_in_r²SCAN_eV": 1.06, "final-state_part_in_r²SCAN_eV": -2.76}], "in_r²SCAN": {"bader_charge_without_and_with_the_hole_e": [-0.14, -1.28], "species'_gain_of_bader_electrons_with_the_hole": 0.86, "range_of_the_like_atoms'_initial-state_shifts_from_this_one_eV": [0.0, 0.19], "correction_for_the_hole's_images_already_included_eV": 0.0}}, {"line": "C 1s", "atom": "C3", "which_is": "C in benzotriazole, bonded to H and 2 C, and to Mo of the surface", "atoms_like_it_with_itself": 2, "bond_lengths_ang": {"H": [1.08], "C": [1.43, 1.45], "surface Mo": [2.58]}, "height_over_the_clean_face's_outermost_heavy_atom_ang": 2.4, "binding_energy_eV": {"r²SCAN": 284.64, "RPBE": 284.63, "PBEsol": 284.74}, "shifts": [{"from": "free benzotriazole's C bonded to H and 2 C (the mean of 2 such atoms, at 290.59 eV in r²SCAN, which lie from 290.57 to 290.62)", "eV": {"r²SCAN": -1.32, "RPBE": -1.4, "PBEsol": -1.19}, "initial-state_part_in_r²SCAN_eV": 1.48, "final-state_part_in_r²SCAN_eV": -2.8}], "in_r²SCAN": {"bader_charge_without_and_with_the_hole_e": [-0.19, -1.25], "species'_gain_of_bader_electrons_with_the_hole": 0.85, "range_of_the_like_atoms'_initial-state_shifts_from_this_one_eV": [0.0, 0.25], "correction_for_the_hole's_images_already_included_eV": 0.0}}, {"line": "N 1s", "atom": "N4", "which_is": "N in benzotriazole, bonded to 2 N, and to Mo of the surface", "atoms_like_it_with_itself": 1, "bond_lengths_ang": {"N": [1.41, 1.51], "surface Mo": [2.18]}, "height_over_the_clean_face's_outermost_heavy_atom_ang": 2.0, "binding_energy_eV": {"r²SCAN": 399.1, "RPBE": 399.11, "PBEsol": 399.29}, "shifts": [{"from": "free benzotriazole's N bonded to 2 N", "eV": {"r²SCAN": -2.42, "RPBE": -2.45, "PBEsol": -2.19}, "initial-state_part_in_r²SCAN_eV": 0.74, "final-state_part_in_r²SCAN_eV": -3.16}], "in_r²SCAN": {"bader_charge_without_and_with_the_hole_e": [-0.36, -0.5], "species'_gain_of_bader_electrons_with_the_hole": 0.83, "correction_for_the_hole's_images_already_included_eV": 0.0}}, {"line": "N 1s", "atom": "N5", "which_is": "N in benzotriazole, bonded to H, C and N, and to Mo of the surface", "atoms_like_it_with_itself": 1, "bond_lengths_ang": {"H": [1.02], "C": [1.43], "N": [1.51], "surface Mo": [2.23]}, "height_over_the_clean_face's_outermost_heavy_atom_ang": 2.1, "binding_energy_eV": {"r²SCAN": 400.55, "RPBE": 400.54, "PBEsol": 400.66}, "shifts": [{"from": "free benzotriazole's N bonded to H, C and N", "eV": {"r²SCAN": -1.74, "RPBE": -1.8, "PBEsol": -1.58}, "initial-state_part_in_r²SCAN_eV": 1.06, "final-state_part_in_r²SCAN_eV": -2.8}], "in_r²SCAN": {"bader_charge_without_and_with_the_hole_e": [-0.9, -1.02], "species'_gain_of_bader_electrons_with_the_hole": 0.78, "correction_for_the_hole's_images_already_included_eV": 0.0}}, {"line": "C 1s", "atom": "C6", "which_is": "C in benzotriazole, bonded to N and 2 C, and to Mo of the surface", "atoms_like_it_with_itself": 1, "bond_lengths_ang": {"N": [1.4], "C": [1.41, 1.45], "surface Mo": [2.19]}, "height_over_the_clean_face's_outermost_heavy_atom_ang": 2.1, "binding_energy_eV": {"r²SCAN": 285.42, "RPBE": 285.38, "PBEsol": 285.54}, "shifts": [{"from": "free benzotriazole's C bonded to N and 2 C (the one at 291.17 eV in r²SCAN, 1.38, 1.40 and 1.41 Å from its heavy neighbours)", "eV": {"r²SCAN": -1.12, "RPBE": -1.21, "PBEsol": -1.01}, "initial-state_part_in_r²SCAN_eV": 1.83, "final-state_part_in_r²SCAN_eV": -2.95}], "in_r²SCAN": {"bader_charge_without_and_with_the_hole_e": [0.25, -0.88], "species'_gain_of_bader_electrons_with_the_hole": 0.92, "correction_for_the_hole's_images_already_included_eV": 0.0}}, {"line": "C 1s", "atom": "C7", "which_is": "C in benzotriazole, bonded to 2 C and N, and to Mo of the surface", "atoms_like_it_with_itself": 1, "bond_lengths_ang": {"C": [1.41, 1.45], "N": [1.43], "surface Mo": [2.47]}, "height_over_the_clean_face's_outermost_heavy_atom_ang": 2.1, "binding_energy_eV": {"r²SCAN": 285.72, "RPBE": 285.69, "PBEsol": 285.85}, "shifts": [{"from": "free benzotriazole's C bonded to N and 2 C (the one at 291.79 eV in r²SCAN, 1.36, 1.39 and 1.41 Å from its heavy neighbours)", "eV": {"r²SCAN": -1.44, "RPBE": -1.5, "PBEsol": -1.28}, "initial-state_part_in_r²SCAN_eV": 1.65, "final-state_part_in_r²SCAN_eV": -3.09}], "in_r²SCAN": {"bader_charge_without_and_with_the_hole_e": [0.17, -0.88], "species'_gain_of_bader_electrons_with_the_hole": 0.89, "correction_for_the_hole's_images_already_included_eV": 0.0}}, {"line": "Mo 3d5/2", "atom": "Mo8", "which_is": "surface Mo bonded to 10 Mo, and to 2 C and N of the species", "atoms_like_it_with_itself": 1, "bond_lengths_ang": {"Mo": "2.61 to 3.23", "species C": [2.19, 2.47], "species N": [2.3]}, "height_over_the_clean_face's_outermost_heavy_atom_ang": -0.1, "binding_energy_eV": {"r²SCAN": 227.73, "RPBE": 227.74, "PBEsol": 227.74}, "shifts": [{"from": "the substrate's own line", "eV": {"r²SCAN": -0.17, "RPBE": -0.16, "PBEsol": -0.16}, "initial-state_part_in_r²SCAN_eV": -0.06, "final-state_part_in_r²SCAN_eV": -0.11}], "in_r²SCAN": {"bader_charge_without_and_with_the_hole_e": [0.3, -0.15], "correction_for_the_hole's_images_already_included_eV": 0.0}}, {"line": "Mo 3d5/2", "atom": "Mo9", "which_is": "surface Mo bonded to 10 Mo, and to 2 C of the species", "atoms_like_it_with_itself": 1, "bond_lengths_ang": {"Mo": "2.69 to 3.24", "species C": [2.25, 2.58]}, "height_over_the_clean_face's_outermost_heavy_atom_ang": 0.2, "binding_energy_eV": {"r²SCAN": 227.84, "RPBE": 227.81, "PBEsol": 227.81}, "shifts": [{"from": "the substrate's own line", "eV": {"r²SCAN": -0.06, "RPBE": -0.08, "PBEsol": -0.08}, "initial-state_part_in_r²SCAN_eV": 0.05, "final-state_part_in_r²SCAN_eV": -0.11}], "in_r²SCAN": {"bader_charge_without_and_with_the_hole_e": [0.25, -0.21], "correction_for_the_hole's_images_already_included_eV": 0.0}}, {"line": "Mo 3d5/2", "atom": "Mo10", "which_is": "surface Mo bonded to 10 Mo, and to C of the species", "atoms_like_it_with_itself": 2, "bond_lengths_ang": {"Mo": "2.62 to 3.17", "species C": [2.4]}, "height_over_the_clean_face's_outermost_heavy_atom_ang": 0.0, "binding_energy_eV": {"r²SCAN": 227.63, "RPBE": 227.62, "PBEsol": 227.63}, "shifts": [{"from": "the substrate's own line", "eV": {"r²SCAN": -0.27, "RPBE": -0.27, "PBEsol": -0.27}, "initial-state_part_in_r²SCAN_eV": -0.18, "final-state_part_in_r²SCAN_eV": -0.09}], "in_r²SCAN": {"bader_charge_without_and_with_the_hole_e": [0.1, -0.34], "range_of_the_like_atoms'_initial-state_shifts_from_this_one_eV": [0.0, 0.22], "correction_for_the_hole's_images_already_included_eV": 0.0}}, {"line": "Mo 3d5/2", "atom": "Mo11", "which_is": "surface Mo bonded to 10 Mo, and to N of the species", "atoms_like_it_with_itself": 3, "bond_lengths_ang": {"Mo": "2.62 to 3.19", "species N": [2.22]}, "height_over_the_clean_face's_outermost_heavy_atom_ang": 0.1, "binding_energy_eV": {"r²SCAN": 227.85, "RPBE": 227.83, "PBEsol": 227.84}, "shifts": [{"from": "the substrate's own line", "eV": {"r²SCAN": -0.04, "RPBE": -0.07, "PBEsol": -0.06}, "initial-state_part_in_r²SCAN_eV": 0.07, "final-state_part_in_r²SCAN_eV": -0.11}], "in_r²SCAN": {"bader_charge_without_and_with_the_hole_e": [0.23, -0.21], "range_of_the_like_atoms'_initial-state_shifts_from_this_one_eV": [-0.04, 0.03], "correction_for_the_hole's_images_already_included_eV": 0.0}}], "agreement_of_the_functionals": {"shifts_whose_sign_they_agree_on": 9, "shifts_whose_sign_they_disagree_on": 0, "other_shifts_within_0.1_eV_of_zero_in_one_or_more": 2, "their_mean_span": "0.15 eV, or 14% of the shifts' mean size"}, "clean_face's_top_atoms'_binding_energies_in_r²SCAN_eV": ["Mo bonded to 10 Mo, 0.0 Å deep: 227.71", "Mo bonded to 14 Mo, 2.1 Å deep: 228.03"], "structure": {"about": "In Å, with z along the outward normal. The atoms with lines are numbered, and the rest of the species and the slab's nearest atoms follow.", "cell_ang": [[10.891, 0.0, 0.0], [-3.63, 10.268, 0.0], [0.0, 0.0, 20.0]], "atoms": ["N1 0.00 0.00 0.00", "C2 2.69 2.63 0.56", "C3 3.78 1.70 0.62", "N4 0.23 -1.37 0.25", "N5 1.72 -1.52 0.40", "C6 1.15 0.71 0.37", "C7 2.25 -0.18 0.40", "Mo8 1.34 0.49 -1.80", "Mo9 4.10 0.41 -1.58", "Mo10 0.35 3.09 -1.75", "Mo11 -1.42 0.50 -1.63", "C 3.61 0.26 0.60", "C 1.36 2.13 0.20", "H 2.77 3.58 1.06", "H 4.72 2.07 1.03", "H 4.31 -0.35 1.15", "H 1.90 -2.06 1.24", "H 0.50 2.78 0.47", "Mo -0.49 -2.17 -1.65", "Mo 2.29 -2.17 -1.65", "Mo 3.15 2.97 -1.62", "Mo 2.26 1.74 -3.89", "Mo -0.51 5.57 -1.73", "Mo -2.27 2.98 -1.72", "Mo 1.34 4.30 -3.87", "Mo 0.40 -0.87 -3.87", "Mo -0.50 1.72 -3.87", "Mo 6.79 0.43 -1.73", "Mo 4.95 -2.15 -1.73", "Mo -2.29 -0.86 -3.84", "Mo 3.13 -0.83 -3.86", "Mo 4.96 1.75 -3.87", "Mo -1.41 4.30 -3.89", "Mo -3.21 1.71 -3.87", "Mo 5.85 -0.83 -3.86", "Mo 2.23 5.60 -1.75", "Mo 5.88 3.00 -1.74", "Mo -3.18 -2.12 -1.72"]}, "run_times": ["the ground state of a slab in VASP, in PBEsol and then RPBE and then r²SCAN (78 atoms): 2,496 s on 16 vCPUs (AMD EPYC).", "a core hole of a slab in VASP, in PBEsol and then RPBE and then r²SCAN, 11 runs (78 atoms): 1,975 to 3,815 s each on 16 vCPUs (AMD EPYC, Intel Xeon)."]}